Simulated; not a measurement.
{"formula": "GdZnPO", "space_group": "R-3m", "property": "phonon spectrum", "method": {"name": "harmonic phonons by finite displacements in r²SCAN", "program": "The DFT code for the forces and phonopy 4.13 for the interpolation, with our own scripts for the force constants and sums", "known_error": "In our tests of r²SCAN on magnetic insulators, mostly with a U, the highest optical frequency at Γ, without any longitudinal shift, was typically 1% from the measured one and at worst 35% (17 crystals), and the entropy, which lacks the spins' part, up to 22% too low (4)."}, "notes": ["The force constants are from frozen waves at 6 distinct wavevectors, on a superlattice that is at least 7 Å across.", "Its magnetic state has less symmetry than its space group, as has any distortion that comes with it, which can split modes, and where it makes two kinds of one named point, the softer is listed.", "The LO–TO splitting is from Born charges and ε∞ found by perturbation theory with PBEsol, on the crystal as relaxed in PBEsol, so the longitudinal modes and the highest frequency are less sure than the rest.", "The optical frequencies at Γ are without the shift of the longitudinal modes.", "On a superlattice under 10 Å across the displacements may be off by 5% or more, since it has few of the long waves on which they rest.", "The sums over the modes are given whether or not the crystal survives to each temperature, and leave out anharmonicity, thermal expansion and the spins' part.", "An instability between the calculated wavevectors could be missed, as could a weak one to a uniform strain.", "The Debye temperature is that of a Debye spectrum with the same mean frequency, and can lie far from the usual one, which rests on the sound waves.", "The dispersion's lines are in the reciprocal axes of the conventional cell, and run from Γ up to the wave that doubles the primitive cell. A point with * is interpolated, which is least sure for the lowest branches, and can make a real mode imaginary. At ζ = 0 the longitudinal modes have their shift for that direction. On a superlattice under 10 Å across, a low mode with * can be off by half or more, as one was in our test of HfVGe. The moments make some equivalent directions unlike. Each line is only one of those, and its indices don't say which.", "Wavevectors q are in the reciprocal axes of the conventional cell.", "The remaining notes are on the crystal's structure and ground state.", "The gap in r²SCAN is typically 20 to 30% too narrow, by our tests.", "r²SCAN can choose the wrong magnetic order, or give one to a crystal that really has none."], "caution": "The crystal's structure or ground state is in some doubt; see the notes after the results.", "values": {"has_imaginary_modes": false, "highest_frequency_cm-1": 548, "optical_frequencies_at_gamma_cm-1": [78, 78, 87, 87, 110, 110, 134, 134, 178, 224, 288, 288, 299, 299, 320, 324, 324, 389, 389, 441, 450], "highest_longitudinal_frequency_at_gamma_cm-1": 536, "frequencies_at_zone_boundary_cm-1": {"q = (0, 0, 3/2)": [36, 36, 59, 59, 75, 95, 100, 100, 105, 105, 137, 187, 288, 288, 299, 299, 309, 319, 325, 325, 388, 388, 441, 548], "q = (0, 1/2, 1)": [83, 90, 91, 105, 110, 115, 118, 122, 158, 159, 179, 191, 258, 278, 278, 307, 318, 323, 339, 348, 352, 399, 466, 491], "q = (1/2, 0, 1/2)": [85, 86, 94, 100, 116, 117, 117, 117, 158, 160, 178, 184, 258, 276, 279, 307, 319, 328, 336, 346, 354, 399, 464, 493]}, "dispersion_cm-1": {"(ζ, 0, 0)": {"ζ = 0": [0, 0, 0, 78, 78, 87, 90, 110, 110, 134, 134, 178, 224, 288, 299, 299, 307, 320, 324, 389, 389, 399, 441, 450], "ζ = 3/8*": [81, 85, 89, 96, 113, 115, 115, 121, 154, 161, 165, 181, 251, 279, 284, 305, 316, 321, 332, 347, 360, 398, 463, 489], "ζ = 3/4*": [68, 71, 82, 86, 102, 112, 119, 121, 130, 143, 156, 172, 250, 284, 296, 301, 309, 312, 329, 353, 372, 394, 461, 481], "ζ = 9/8*": [44, 49, 68, 71, 90, 99, 106, 107, 117, 122, 134, 180, 252, 290, 290, 302, 310, 318, 320, 366, 381, 390, 453, 493], "ζ = 3/2": [83, 90, 91, 105, 110, 115, 118, 122, 158, 159, 179, 191, 258, 278, 278, 307, 318, 323, 339, 348, 352, 399, 466, 491]}, "(ζ, ζ, 0)": {"ζ = 0": [0, 0, 0, 78, 78, 87, 90, 110, 110, 134, 134, 178, 224, 288, 299, 299, 307, 320, 324, 389, 389, 399, 441, 450], "ζ = 1/6*": [73, 80, 92, 98, 103, 115, 120, 123, 138, 143, 164, 166, 242, 278, 302, 307, 312, 316, 327, 345, 359, 404, 467, 472], "ζ = 1/4*": [93, 95, 103, 109, 113, 115, 134, 138, 152, 161, 166, 170, 250, 273, 310, 317, 318, 321, 326, 335, 348, 423, 467, 471], "ζ = 1/3*": [96, 97, 106, 106, 120, 131, 142, 150, 159, 162, 162, 166, 258, 268, 310, 313, 324, 325, 332, 333, 342, 444, 459, 461], "ζ = 1/2": [83, 90, 91, 105, 110, 115, 118, 122, 158, 159, 179, 191, 258, 278, 278, 307, 318, 323, 339, 348, 352, 399, 466, 491]}, "(0, 0, ζ)": {"ζ = 0": [0, 0, 0, 78, 78, 87, 87, 110, 110, 134, 137, 178, 287, 287, 299, 299, 299, 320, 324, 324, 389, 389, 441, 536], "ζ = 3/8*": [12, 12, 22, 75, 75, 90, 90, 109, 109, 130, 137, 180, 288, 288, 299, 299, 300, 320, 324, 324, 389, 389, 441, 538], "ζ = 3/4*": [22, 22, 44, 69, 69, 94, 94, 108, 108, 119, 137, 183, 288, 288, 299, 299, 303, 320, 324, 325, 389, 389, 441, 542], "ζ = 9/8*": [32, 32, 63, 63, 63, 98, 98, 105, 106, 106, 137, 186, 288, 288, 299, 299, 307, 319, 325, 325, 388, 389, 441, 546], "ζ = 3/2": [36, 36, 59, 59, 75, 95, 100, 100, 105, 105, 137, 187, 288, 288, 299, 299, 309, 319, 325, 325, 388, 388, 441, 548]}}, "density_of_states": {"bin_width_cm-1": 40, "percent_of_modes": [0, 4, 24, 14, 8, 0, 7, 16, 13, 4, 2, 6, 2, 0]}, "mean_frequency_cm-1": 233, "mean_frequency_by_element_cm-1": {"Gd": 129, "Zn": 146, "P": 280, "O": 378}, "debye_temperature_of_the_mean_frequency_K": 447, "widest_gap_cm-1": 33, "branch_groups": [{"branches": 12, "range_cm-1": [0, 191], "kinetic_energy_percent": {"Gd": 48, "Zn": 43}}, {"branches": 12, "range_cm-1": [224, 548], "kinetic_energy_percent": {"O": 49, "P": 42}}], "zero_point_energy_meV_per_atom": 43.4, "vibrational_free_energy_meV_per_atom": {"50 K": 43, "100 K": 40, "200 K": 26, "298 K": 2, "600 K": -113, "1000 K": -323}, "vibrational_entropy_J_per_K_mol_atoms": {"50 K": 2.4, "100 K": 8.3, "200 K": 19.4, "298 K": 27.7, "600 K": 43.9, "1000 K": 56.4}, "isochoric_heat_capacity_J_per_K_mol_atoms": {"50 K": 5.4, "100 K": 12.1, "200 K": 19.3, "298 K": 22.0, "600 K": 24.1, "1000 K": 24.6}, "isochoric_specific_heat_at_298_K_J_per_g_K": 0.326, "mean_on_site_force_constant_N_per_m": {"Gd": 181, "Zn": 100, "P": 154, "O": 141}, "rms_displacement_along_one_axis_at_298_K_Å": {"Gd": 0.068, "Zn": 0.092, "P": 0.078, "O": 0.078}, "rms_displacement_along_one_axis_at_0_K_Å": {"Gd": 0.031, "Zn": 0.046, "P": 0.048, "O": 0.056}, "rms_displacement_by_axis_at_298_K_Å": {"Gd": {"c": 0.068, "perpendicular to c": 0.068}, "Zn": {"c": 0.099, "perpendicular to c": 0.089}, "P": {"c": 0.076, "perpendicular to c": 0.079}, "O": {"c": 0.075, "perpendicular to c": 0.079}}}, "structure": {"cell": {"a": 3.91, "c": 30.517}, "sites": [["Gd", "6c", 0, 0, 0.1196], ["Zn", "6c", 0, 0, 0.3037], ["P", "6c", 0, 0, 0.387], ["O", "6c", 0, 0, 0.1946]], "relaxed_in": "r²SCAN", "starting_structure": "a calculated one from the Materials Project"}, "ground_state": {"method": "r²SCAN", "program": "dft", "energy_above_hull_meV_per_atom": 0, "magnetic_order": "antiferromagnetic"}, "notes_on_the_results": {"notes": ["The zone's boundary is listed only where a wave doubles the cell. The softest mode there has 76% of its kinetic energy on Gd and 11% on Zn, and moves the atoms mostly perpendicular to c.", "The forces are those of its calculated antiferromagnetic order at 0 K.", "The remaining notes are on the crystal's structure and ground state.", "Learned potentials relaxed some other structures of this formula and put them higher, and DFT didn't calculate them, so one may still be lower."]}, "run_times": {"this_property": ["r²SCAN single point, 65 runs (spin-polarised): from 14 s (16 atoms, 96 k-points) to 84 s (32 atoms, 48 k-points) on 16 vCPUs (AMD EPYC), summing to 43 min.", "PBEsol single point (16 atoms, 36 k-points, spin-polarised): 13 s on 4 vCPUs (AMD EPYC).", "PBEsol single point (16 atoms, 160 k-points, spin-polarised): 11 s on 16 vCPUs (AMD EPYC).", "PBEsol relaxation (16 atoms, 80 k-points, spin-polarised, 6 steps): 14 s on 16 vCPUs (AMD EPYC).", "PBEsol single point with band energies, 2 runs (16 atoms, 160 k-points, spin-polarised): 12 s (bands at 10 k-points) and 24 s (bands at 138 k-points) on 16 vCPUs (AMD EPYC).", "PBEsol DFPT permittivity and Born charges with their ground state (16 atoms, 160 k-points, further k-points of its own for the field's response, spin-polarised): 88 s on 16 vCPUs (AMD EPYC).", "phonopy, phonon spectrum and thermal properties from given force constants (8 atoms): 3 s on 4 vCPUs (Intel Xeon).", "phonopy, phonon density of states from given force constants (8 atoms): 2 s on 4 vCPUs (Intel Xeon).", "phonopy, phonon dispersion from given force constants (8 atoms): 1 s on 4 vCPUs (Intel Xeon).", "Together these used 12 vCPU-hours."]}}